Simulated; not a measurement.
{"formula": "CrVTe4", "space_group": "C2/m", "property": "plasma frequency and Fermi velocity", "method": {"name": "r²SCAN+rVV10", "program": "The DFT code and BoltzTraP2 26.3.1", "known_error": "In our tests on 28 metals, its plasma frequencies missed the measured ones by 13% in the median and were mostly too high, most of all in the magnets Fe and FeSn, at 1.7 and 2.6 times the measured."}, "notes": ["BoltzTraP2 interpolated the bands from 352 irreducible k-points. The sums over the Fermi surface are at 300 K, without spin–orbit coupling. The plasma frequency is Drude's, unscreened. All electrons are taken to have one mean free path λ, which isn't calculated. Correlations that make electrons heavier are left out.", "These are the figures of the magnetic order that is given, and can change much with that order.", "The remaining notes are on the crystal's structure and ground state.", "r²SCAN+rVV10 can give a metal moments that are too large, or that the real one lacks, and can choose the wrong order."], "values": {"plasma_frequency_eV": 3.22, "rms_fermi_velocity_1e5_m_per_s": 5.04, "resistivity_times_mean_free_path_1e-16_ohm_m2": 26.3, "lowest_plasma_frequency_eV": 2.46, "highest_plasma_frequency_eV": 3.72, "resistivity_times_mean_free_path_along_best_axis_1e-16_ohm_m2": 18.8, "resistivity_times_mean_free_path_along_worst_axis_1e-16_ohm_m2": 47.3, "spin_polarisation_of_current_percent": -27}, "structure": {"cell": {"a": 14.235, "b": 3.72, "c": 6.675, "beta": 118.46}, "sites": [["Cr", "2a", 0, 0, 0], ["V", "2d", 0, 0.5, 0.5], ["Te", "4i", 0.1275, 0, 0.4582], ["Te", "4i", 0.3729, 0, 0.0402]], "relaxed_in": "r²SCAN+rVV10", "starting_structure": "a calculated one from the Alexandria database"}, "ground_state": {"method": "r²SCAN+rVV10", "program": "dft", "energy_above_hull_meV_per_atom": 64, "magnetic_order": "ferromagnetic"}, "notes_on_the_results": {"notes": ["The plasma frequency is 3.72 eV along b, 3.36 at 8° from c and 2.46 at 8° from the normal to the bc plane, with a root mean square of 3.22.", "The resistivity times λ is 18.8 × 10⁻¹⁶ Ω m² along b, 25.0 at 11° from c and 47.3 at 11° from the normal to the bc plane, with a harmonic mean of 26.3.", "The mean plasma frequency is 1.95 eV for the majority spin and 2.57 eV for the minority spin, which add in squares. In these sums the two spins have 0.27 and 0.13 states per eV and atom, with root-mean-square velocities of 3.70 and 7.04 × 10⁵ m/s. With one relaxation time, the current's spin polarisation is 27%, in favour of the minority spin."]}, "run_times": {"this_property": ["r²SCAN+rVV10 single point with band energies, 3 runs (6 atoms, 640 k-points, spin-polarised): from 20 s (bands at 144 k-points) to 32 s (bands at 320 k-points) on 16 vCPUs (AMD EPYC), summing to 75 s.", "BoltzTraP2, band interpolation and Boltzmann transport, 2 runs (6 atoms, 10 bands): 10 s (144 irreducible k-points) and 10 s (352 irreducible k-points) on 4 vCPUs (AMD EPYC).", "Together these used 21 vCPU-minutes."]}}